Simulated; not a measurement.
{"title": "Selective deposition: binding and first reactions of hexyne [3-hexyne] on amorphous Al₂O₃ with 7.2 OH per nm²", "notation": "A star marks what is bound to the surface. ·H marks a molecule or ligand that has taken up a hydrogen.", "series": [{"series": "Selective deposition: hexyne [3-hexyne] on each surface", "what_changes": "the surface"}, {"series": "Selective deposition: each inhibitor on amorphous Al₂O₃ with 7.2 OH per nm²", "what_changes": "the inhibitor"}], "method": {"slab": "The slab was cut from a glass that the learned potential PET-MAD-S 1.6 quenched from the melt, and that r²SCAN+rVV10 relaxed to zero stress. Its lower part is held, and carries three split water molecules. That potential placed the water, and annealed the slab, and r²SCAN+rVV10 then chose among several forms. For this record DFT relaxed all but the 52 held atoms of the slab's 111 (Al₃₆H₁₄O₆₁), in a periodic cell of 10.36 by 10.70 Å at 90° (1.11 nm²) that is 35 Å high.", "dft": "Plane-wave PAW DFT, with a cutoff of 540 eV (around which the plane waves fade out), the Γ point alone, Gaussian smearing of 0.01 eV and a dipole correction. Each gas is one molecule in a box, at the same cutoff. Structures were converged on r²SCAN+rVV10's own forces, to 0.03 eV/Å unless a doubt says otherwise, by our optimiser, in which a learned potential only chooses the next point. Each energy is then a single point with a search for lower electronic states, magnetic ones included. The values in HSE06-D3(BJ), optB88-vdW, rev-vdW-DF2 and ωB97M-V are such single points on r²SCAN+rVV10's structures, and not those methods' own minima or saddles.", "search_for_poses": "Poses of the whole molecule were proposed by the learned potential PET-MAD-S 1.6.0 and another learned potential, from 240 starts and by brief heating. DFT relaxed 7 of the lowest. The bound state is the lowest that stayed whole, of those and of the reactions' own starts, and a lower one may exist.", "search_for_reactions": "The sorts of reaction were chosen by rule, from the molecule's groups and the face's sites. Each was searched with the potential PET-MAD (PET-MAD-S 1.6, learned from r²SCAN without spin), with D3(BJ) added, from many docked starts at a few sites of each kind and from the lowest poses, by climbing from half-made bonds and by driving them. A second search with a learned potential proposed further paths. DFT followed the likeliest paths of the likeliest sorts, going by their tops and by how firmly their products are held. A product is its own path's, and a lower one may lie at another site. A saddle has a negative curvature in DFT, and was followed down on both sides. No barrier was searched for between the gas, the bound state and a path's own start. A lower path, or another reaction altogether, may exist.", "warnings": "The optimiser's points go through the program's interface for dynamics, which can warn of a trajectory's energy whenever the search jumps to an unrelated structure. A real change of electronic state at a given structure shows against its single point, and is then listed as a doubt.", "states": "All of these are r²SCAN+rVV10's, unless a key names another method. An atom's number is its place in the cell, and a bonded neighbour is any atom within about 1.3 times the sum of the covalent radii, which at a saddle can be a mere contact. Energies count from the surface before the step, with any arriving gas far away. An imaginary wavenumber is from DFT's curvature along a direction that the optimiser's model gave, so its size is a lower limit. A slab's gap and edges are those of the whole thin slab at its k-points, surface states and underside included, so they aren't the material's own. Where a molecule has no bound empty level, its LUMO is a state of its box. The dipole is the whole cell's, and is positive where its positive end is on top. Lists of vibrations hold the other atoms still, and so can give a smaller imaginary one. Positions are those of the molecule and the atoms that hold it, with the vacuum along +z."}, "known_errors": ["This method's transition states missed our check against measurements: r²SCAN+rVV10 put 18 of 19, mostly of small molecules on silicon and metals, lower against the gas than experiments do, and was off by 0.38 eV on average (76% of their mean size, or 3.7 decades in a rate at 250 °C), and rev-vdW-DF2 by 0.30 eV (59%). A second check judged r²SCAN+rVV10's mean errors by pass marks that we fixed beforehand. Its measurements are mostly of small molecules, and its desorptions mostly of weakly bound ones, near 200 K. The 55 free-energy barriers to desorption from metals were 22% off, mostly too high, which passes, but is no better than guessing one value for all (rev-vdW-DF2 was 30% off, mostly too low, and misses). Without Au and Ag r²SCAN+rVV10's error is 32%, which would miss. The 31 on bare oxides and graphite were 18% off, which passes (rev-vdW-DF2 was 29% off, and misses). The 20 prefactors of desorption were 1.5 decades off, mostly too high, which only just passes, but is no better than guessing one value for all. The 16 free-energy barriers to a first reaction on metals were 26% off, mostly too low, which misses (rev-vdW-DF2 was 26% off, mostly too low, and misses). The 14 free-energy barriers to a layer's decomposition on metals were 51% off, mostly too high, which misses, and is no better than guessing one value for all (rev-vdW-DF2 was 50% off, and misses). The worst was four times too high, in a perfect layer that left its fragments no free site, and 3 more layers gave no value. The 10 chances that a precursor reacts at a collision were 4.2 decades off, too high in 8, which misses, and is no better than guessing one value for all (rev-vdW-DF2 was 4.0 decades off, too high in 8, and misses). About half of those references are our estimates from the dose that saturates a face, whereas the calculation is for its best site. The 12 chances that H₂ or CH₄ reacts at a collision with a metal were 1.6 decades off, too high in 12, which passes (rev-vdW-DF2 was 1.0 decades off, too high in 10, and passes). The 43 full layers' densities were 27% off, which misses. On metals the outcome was right for 42 of 43 molecules that react on heating, and 18 of 27 that leave whole, which misses. Another 5 of its slowest cases hadn't ended. No rate was checked for a precursor of Mo, Ru or Hf, on a native oxide, or for any precursor on a layer.", "In r²SCAN+rVV10, 39 bound states moved by 0.02 eV on average (1% of the binding), and by 0.2 eV at most. The tops of 34 fastest reactions moved by 0.11 eV (11% of the barrier): four were lower by 0.1 to 0.5 eV, and three were higher, the worst by 0.8 and 1.2 eV. Once a slower reaction's top fell by 0.5 eV, which made it the fastest. Both searches share their potentials and their rules for sites, so they can miss the same path.", "Outside the rates, energies are electronic ones, extrapolated to no smearing, with no zero-point, thermal or entropy terms and no spin–orbit coupling. They hold for this slab and coverage, and the slab's size wasn't varied for this case.", "The face is one ideal slab, without steps, defects or impurities other than any that its description names, and it carries one such molecule in each cell.", "These are calculated steps on ideal slabs, and no forecast of whether or where a film grows, even where the methods agree. A rule that we built on such steps called 22 of 50 published cases of selective deposition rightly (44%), where always saying “no selectivity” gets 25.", "The Al₂O₃ slab isn't in its lowest form. The values here count from the slab as it was prepared, unless they say otherwise."], "doubts": ["This is one patch of 1.1 nm² of one glass, whose sites differ from each other and from other patches'.", "Some of these results are doubtful; see the notes after them."], "binding": {"value": {"quantity": "adsorption energy, which is negative where it binds. With its sign turned it's the barrier to desorption, if none lies in the way of adsorption", "eV": {"r²SCAN+rVV10": -0.84, "HSE06-D3(BJ)": -0.88, "optB88-vdW": -0.9, "rev-vdW-DF2": -0.7, "ωB97M-V": -0.85}, "agreement": "The slab's 5 methods with dispersion agree on the sign, and span 0.20 eV, or 24% of r²SCAN+rVV10's value."}, "relaxed_poses_above_the_lowest_in_r²SCAN+rVV10_eV": "0.00, 0.02, 0.03, 0.03, 0.04, 0.33 (it reacted), 0.34 (it reacted). These are the relaxations' own energies, before any search for a lower magnetic state.", "shortest_distances_Å": {"its C to the face's H": 2.25}, "states": {"the surface alone": {"bonded_neighbours_Å": {"H104": "O103 0.96", "H105": "O82 0.97"}, "bader_charges_e": {"H104": 0.58, "H105": 0.61}, "gap_eV": {"r²SCAN+rVV10": 4.59, "HSE06-D3(BJ)": 5.68}, "band_edges_from_the_vacuum_eV": {"r²SCAN+rVV10": {"highest_filled": -6.72, "lowest_empty": -2.14}, "HSE06-D3(BJ)": {"highest_filled": -7.6, "lowest_empty": -1.92}}, "dipole_e_Å": -0.24}, "the free molecule": {"bonded_neighbours_Å": {"C112": "H120 1.09, H118 1.09, H119 1.09, C113 1.53", "C115": "C114 1.21, C116 1.45"}, "bader_charges_e": {"C112": 0.06, "C115": -0.21}, "homo_lumo_gap_eV": {"r²SCAN+rVV10": 5.93, "HSE06-D3(BJ)": 6.21}}, "the bound molecule": {"bonded_neighbours_Å": {"H104": "O103 0.96", "H105": "O82 0.98", "C112": "H120 1.09, H119 1.09, H118 1.09, C113 1.53", "C115": "C114 1.21, C116 1.46"}, "bader_charges_e": {"H104": 0.59, "H105": 0.6, "C112": 0.05, "C115": -0.25, "sum over the atoms from the gas": 0.04}, "gap_eV": {"r²SCAN+rVV10": 4.39, "HSE06-D3(BJ)": 5.28}, "dipole_e_Å": -0.19}}, "vibrations": {"method": "r²SCAN+rVV10, harmonic, with imaginary wavenumbers written as negative", "moving_atoms": "C6H11O2", "zero_point_energy_less_the_reactants_eV": 0.04, "wavenumbers_per_cm": [3116, 3108, 3101, 3095, 3043, 3041, 3028, 3019, 3008, 3006, 2632, 2291, 1502, 1497, 1489, 1484, 1465, 1440, 1394, 1381, 1373, 1345, 1342, 1296, 1289, 1155, 1101, 1089, 1084, 1070, 994, 950, 927, 782, 780, 755, 692, 652, 550, 493, 462, 435, 400, 376, 318, 274, 246, 239, 182, 133, 99, 84, 75, 73, 60, 54, 23]}, "positions_Å": "O82 11.46 -2.67 15.23; O103 8.36 -1.34 16.82; H104 9.03 -1.33 17.50; H105 11.30 -2.49 16.17; C112 12.26 -5.05 18.33; C113 10.90 -4.37 18.55; C114 10.99 -2.92 18.42; C115 11.12 -1.72 18.28; C116 11.28 -0.29 18.09; C117 12.52 0.29 18.79; H118 12.63 -4.86 17.32; H119 12.18 -6.13 18.46; H120 13.01 -4.68 19.03; H121 10.53 -4.61 19.55; H122 10.17 -4.74 17.83; H123 11.33 -0.07 17.02; H124 10.39 0.25 18.44; H125 12.46 0.13 19.87; H126 12.57 1.36 18.59; H127 13.42 -0.19 18.41"}, "reactions": [{"sort": "addition of the face's O–H across its C≡C bond", "equation": "O–H* + hexyne → O–(hexyne·H)*", "reacting_bonds": {"where_the_path's_search_began": "at an OH bonded to one Al, with the proton of a neighbour, an OH bonded to two Al", "bonds_to_form": ["H101–C114", "C115–O106"], "bonds_to_break": ["O100–H101"], "pairs_that_the_search_drew_together": ["H107–O100"], "bonds_free_to_break_or_stay": ["O106–H107"]}, "outcome": "One saddle was found on the path. DFT relaxed another start to a lower form of the product than the path's end, and that gives the reaction energy. No way to it was joined.", "doubts": ["Some of these results are doubtful; see the notes after them."], "values": [{"quantity": "barrier, from the bound molecule to the highest saddle", "eV": {"r²SCAN+rVV10": 1.77, "HSE06-D3(BJ)": 1.94, "optB88-vdW": 1.69, "rev-vdW-DF2": 1.6, "ωB97M-V": 2.13}, "agreement": "The slab's 5 methods with dispersion span 0.53 eV, or 30% of r²SCAN+rVV10's value."}, {"quantity": "energy of the highest saddle, from the reactants apart", "eV": {"r²SCAN+rVV10": 0.93, "HSE06-D3(BJ)": 1.06, "optB88-vdW": 0.79, "rev-vdW-DF2": 0.9, "ωB97M-V": 1.29}, "agreement": "The slab's 5 methods with dispersion agree on the sign, and span 0.50 eV, or 54% of r²SCAN+rVV10's value."}, {"quantity": "reaction energy with all the products on the surface, from the reactants apart", "eV": {"r²SCAN+rVV10": -1.87, "HSE06-D3(BJ)": -1.96, "optB88-vdW": -1.87, "rev-vdW-DF2": -1.68, "ωB97M-V": -1.79}, "agreement": "The slab's 5 methods with dispersion agree on the sign, and span 0.28 eV, or 15% of r²SCAN+rVV10's value."}], "states": [{"state": "the path's start", "is": "a minimum", "energy_eV": -0.75, "lengths_Å": {"H101–C114": 2.8, "C115–O106": 3.73, "O100–H101": 0.96, "H107–O100": 3.73, "O106–H107": 0.96}, "bonded_neighbours_Å": {"O100": "H101 0.96, Al84 1.83, Al75 1.88", "H101": "O100 0.96", "O106": "H107 0.96, Al75 1.72", "H107": "O106 0.96", "C114": "C115 1.21, C113 1.46", "C115": "C114 1.21, C116 1.46"}, "bader_charges_e": {"O100": -1.49, "H101": 0.62, "O106": -1.43, "H107": 0.57, "C114": -0.24, "C115": -0.23, "sum over the atoms from the gas": 0.01}, "gap_eV": {"r²SCAN+rVV10": 4.39, "HSE06-D3(BJ)": 5.2}, "dipole_e_Å": -0.14}, {"state": "the saddle", "is": "a saddle", "energy_eV": 0.93, "lengths_Å": {"H101–C114": 1.31, "C115–O106": 2.08, "O100–H101": 1.27, "H107–O100": 3.64, "O106–H107": 0.96}, "angles_deg": {"O100–H101–C114": 162, "H107–O106–C115": 105}, "imaginary_wavenumber_per_cm": 769, "bonded_neighbours_Å": {"O100": "Al84 1.78, Al75 1.81", "H101": "C114 1.31", "O106": "H107 0.96, Al75 1.79", "H107": "O106 0.96", "C114": "C115 1.26, C113 1.50, H101 1.31", "C115": "C114 1.26, C116 1.45"}, "bader_charges_e": {"O100": -1.56, "H101": 0.45, "O106": -1.28, "H107": 0.57, "C114": 0.05, "C115": -0.34, "sum over the atoms from the gas": 0.12}, "gap_eV": {"r²SCAN+rVV10": 4.16, "HSE06-D3(BJ)": 5.12}, "dipole_e_Å": 0.17}, {"state": "the path's end", "is": "a minimum", "energy_eV": -0.49, "lengths_Å": {"H101–C114": 1.09, "C115–O106": 1.45, "O100–H101": 2.5, "H107–O100": 3.79, "O106–H107": 0.97}, "bonded_neighbours_Å": {"O100": "Al75 1.72, Al84 1.75", "H101": "C114 1.09", "O106": "H107 0.97, C115 1.45, Al75 1.93", "H107": "O106 0.97", "C114": "H101 1.09, C115 1.33, C113 1.50", "C115": "C114 1.33, C116 1.49, O106 1.45"}, "bader_charges_e": {"O100": -1.69, "H101": 0.07, "O106": -1.25, "H107": 0.62, "C114": 0.02, "C115": 0.28, "sum over the atoms from the gas": 0.56}, "gap_eV": {"r²SCAN+rVV10": 4.39, "HSE06-D3(BJ)": 5.21}, "dipole_e_Å": 0.14}, {"state": "the products together on the surface", "bonded_neighbours_Å": {"O100": "H107 0.96, Al84 1.82, Al75 1.92", "H101": "C114 1.09", "O106": "C115 1.33, Al75 1.76", "H107": "O100 0.96", "C114": "H101 1.09, C115 1.36, C113 1.51", "C115": "O106 1.33, C114 1.36, C116 1.51"}, "bader_charges_e": {"O100": -1.49, "H101": 0.0, "O106": -1.42, "H107": 0.61, "C114": -0.14, "C115": 0.65}, "gap_eV": {"r²SCAN+rVV10": 3.38, "HSE06-D3(BJ)": 4.12}, "dipole_e_Å": -0.08}], "vibrations_at_its_top": {"method": "r²SCAN+rVV10, harmonic, with imaginary wavenumbers written as negative", "moving_atoms": "C6H12AlO2", "zero_point_energy_less_the_reactants_eV": -0.07, "wavenumbers_per_cm": [3827, 3117, 3112, 3092, 3088, 3035, 3034, 3030, 3015, 3007, 2980, 1952, 1501, 1495, 1489, 1487, 1460, 1443, 1428, 1401, 1394, 1348, 1338, 1290, 1272, 1210, 1126, 1089, 1084, 1079, 1066, 999, 929, 850, 813, 784, 763, 726, 707, 647, 600, 554, 517, 511, 400, 358, 353, 329, 292, 282, 258, 228, 199, 168, 141, 124, 105, 89, 63, 44, 32, 8, -761]}, "positions_Å": {"the saddle": "Al75 9.02 2.48 15.78; Al84 8.07 0.01 15.72; O100 7.57 1.57 16.39; H101 7.45 2.23 17.48; O106 9.92 2.66 17.32; H107 10.71 3.20 17.26; C112 5.94 4.89 19.50; C113 6.08 3.54 18.82; C114 7.46 3.20 18.35; C115 8.58 3.78 18.44; C116 9.52 4.83 18.80; C117 10.63 4.41 19.78; H118 6.57 4.96 20.38; H119 4.91 5.06 19.81; H120 6.22 5.70 18.82; H121 5.42 3.47 17.95; H122 5.76 2.73 19.49; H123 9.92 5.29 17.90; H124 8.89 5.60 19.27; H125 10.20 4.02 20.70; H126 11.24 5.28 20.03; H127 11.26 3.64 19.35", "the products together on the surface": "Al75 9.23 2.51 15.69; Al84 8.11 -0.05 15.69; O100 7.66 1.61 16.31; H101 12.49 1.59 17.08; O106 10.19 2.49 17.16; H107 6.96 1.92 16.88; C112 14.86 2.00 17.97; C113 13.81 3.10 18.02; C114 12.50 2.63 17.42; C115 11.26 3.20 17.50; C116 10.92 4.59 17.98; C117 12.02 5.64 18.08; H118 14.51 1.10 18.48; H119 15.78 2.32 18.46; H120 15.08 1.73 16.93; H121 14.21 3.98 17.50; H122 13.66 3.40 19.06; H123 10.15 4.95 17.29; H124 10.42 4.47 18.94; H125 12.72 5.45 18.89; H126 11.56 6.61 18.26; H127 12.59 5.71 17.16"}, "notes_on_the_results": {"doubts": ["Another proposed path, which might be lower, came to nothing in DFT. It reacted in another way first."]}}], "rates": {"about": "Rates are by transition-state theory, from each named method's energies on r²SCAN+rVV10's structures, with a value for each temperature. The spread is the range of the methods' logarithms. rev-vdW-DF2 and optB88-vdW are close kin, so their agreement shows little. Gases are ideal, with their translation, rigid rotation, symmetry number and spin. Calculated vibrations are r²SCAN+rVV10's harmonic ones, of the whole molecule and of the surface's light atoms that it engages. A small imaginary one counts as real, and any under 50 cm⁻¹ is raised to that. Every site is taken to cover 0.2 nm², to match the calculated one, to ignore its neighbours and to trap each molecule that strikes it while it's empty. Desorption follows from that by detailed balance. “At once” marks a constant over kT/h, about 10¹³ s⁻¹, where this theory fails and no spread is given. A reaction's rate is how fast an unreacted site is converted for good, if that were its only reaction. A product can fall back until its by-product leaves, or until a further step uses it up, which is assumed to take a second. Only the time that a site spends unreacted is counted, so a rate can exceed that step's. The rate includes the wait for a molecule, so it can't exceed the collisions, and methods that all reach that limit may still differ on the barrier. Tunnelling, other conformers and a weakly bound molecule's free gliding are left out, so the spread isn't the whole error. These are single steps on an ideal face, and not rates of growth.", "celsius": [150, 250, 350, 450], "gas_pressure_Pa": 10, "log10_collisions_with_a_site_per_second": [4.5, 4.4, 4.4, 4.3], "the_whole_molecule": {"vibrations": "calculated", "entropy_of_adsorption_J_per_mol_K_at_250_C_and_1_bar": -166, "desorption": {"log10_prefactor_per_second_at_250_C": 16.9, "arrhenius_activation_energy_eV_at_250_C": {"r²SCAN+rVV10": 0.72, "rev-vdW-DF2": 0.58, "optB88-vdW": 0.78, "HSE06-D3(BJ)": 0.75, "ωB97M-V": 0.72}, "log10_rate_constant_per_second": {"r²SCAN+rVV10": [8.3, 10.0, 11.1, 11.8], "rev-vdW-DF2": [10.0, 11.3, 12.2, 12.8], "optB88-vdW": [7.6, 9.4, 10.6, 11.4], "HSE06-D3(BJ)": [7.9, 9.6, 10.8, 11.6], "ωB97M-V": [8.2, 9.9, 11.0, 11.8], "spread": [2.4, 1.9, 1.6, 1.4]}}, "log10_share_of_sites_taken_if_it_did_not_react": {"r²SCAN+rVV10": [-3.9, -5.6, -6.7, -7.5], "rev-vdW-DF2": [-5.5, -6.9, -7.8, -8.5], "optB88-vdW": [-3.1, -5.0, -6.2, -7.1], "HSE06-D3(BJ)": [-3.4, -5.2, -6.4, -7.3], "ωB97M-V": [-3.8, -5.5, -6.6, -7.4], "spread": [2.4, 1.9, 1.6, 1.4]}}, "reactions": [{"equation": "O–H* + hexyne → O–(hexyne·H)*", "vibrations": "calculated", "over_its_transition_state_from_the_bound_molecule": {"log10_prefactor_per_second_at_250_C": 11.1, "arrhenius_activation_energy_eV_at_250_C": {"r²SCAN+rVV10": 1.62, "rev-vdW-DF2": 1.45, "optB88-vdW": 1.54, "HSE06-D3(BJ)": 1.79, "ωB97M-V": 1.98}, "log10_rate_constant_per_second": {"r²SCAN+rVV10": [-8.2, -4.5, -2.0, -0.2], "rev-vdW-DF2": [-6.2, -2.9, -0.6, 1.0], "optB88-vdW": [-7.2, -3.7, -1.3, 0.4], "HSE06-D3(BJ)": [-10.2, -6.1, -3.3, -1.3], "ωB97M-V": [-12.5, -8.0, -4.9, -2.7], "spread": [6.3, 5.1, 4.3, 3.7]}}, "log10_reverse_rate_constant_per_second": {"r²SCAN+rVV10": [-17.3, -11.3, -7.2, -4.2], "rev-vdW-DF2": [-14.8, -9.2, -5.4, -2.7], "optB88-vdW": [-15.6, -9.9, -6.0, -3.2], "HSE06-D3(BJ)": [-20.0, -13.5, -9.0, -5.8], "ωB97M-V": [-20.6, -13.9, -9.4, -6.1], "spread": [5.8, 4.7, 4.0, 3.4]}, "log10_chance_that_a_colliding_molecule_reacts_before_it_leaves": {"r²SCAN+rVV10": [-16.5, -14.4, -13.0, -12.0], "rev-vdW-DF2": [-16.1, -14.2, -12.8, -11.8], "optB88-vdW": [-14.8, -13.1, -11.9, -11.0], "HSE06-D3(BJ)": [-18.1, -15.7, -14.1, -12.9], "ωB97M-V": [-20.7, -17.9, -15.9, -14.5], "spread": [5.9, 4.8, 4.0, 3.5]}, "log10_rate_per_site_per_second": {"r²SCAN+rVV10": [-12.0, -10.0, -8.7, -7.7], "rev-vdW-DF2": [-11.7, -9.8, -8.4, -7.5], "optB88-vdW": [-10.3, -8.7, -7.5, -6.7], "HSE06-D3(BJ)": [-13.6, -11.3, -9.7, -8.6], "ωB97M-V": [-16.3, -13.5, -11.5, -10.1], "spread": [6.0, 4.8, 4.0, 3.4]}}]}, "notes_on_the_results": {"doubts": ["One of the face's protons moved to, or well towards, another atom under the bound molecule. The binding includes that, and no barrier to it was searched for."]}, "run_times": ["placing of the adsorbate's starts, by geometry alone: 3 s on 4 vCPUs (AMD EPYC).", "relaxations with a learned potential, and not DFT, 2 runs (127 atoms): 2 to 48 s each on one shared H100.", "anneals by molecular dynamics, and relaxations with a learned potential, and not DFT, 2 runs (127 atoms): 35 to 73 s each on one shared H100.", "search for poses with the learned potential PET-MAD-S 1.6.0 and D3 (127 atoms): 2,282 s on 16 vCPUs (AMD EPYC).", "r²SCAN+rVV10 relaxation, with the learned potential PET-MAD choosing the steps, 13 runs (111 to 127 atoms): 36 to 106 s each on 16 vCPUs (AMD EPYC).", "r²SCAN+rVV10 single point, with a search for lower electronic states, 11 runs (111 to 127 atoms): 37 to 75 s each on 16 vCPUs (AMD EPYC).", "r²SCAN+rVV10 relaxation of a molecule in the DFT code, with the learned potential PET-MAD choosing the steps (16 atoms): 26 s on 8 vCPUs (AMD EPYC).", "r²SCAN+rVV10 single point of a molecule in the DFT code, with a search for lower electronic states (16 atoms): 35 s on 8 vCPUs (AMD EPYC).", "search for the step's paths with the learned potential PET-MAD and D3(BJ) (127 atoms): 5,185 s on 16 vCPUs (AMD EPYC).", "first guesses at the step's saddles with the learned potential PET-MAD and D3(BJ) (127 atoms): 679 s on 16 vCPUs (AMD EPYC).", "searches for saddles and their ends with a learned potential, and not DFT, 3 runs (127 atoms): 45 to 232 s each on one shared H100.", "turning groups about their bonds, with no energies: 2 s on 4 vCPUs (AMD EPYC).", "checks of the proposed structures with the learned potential PET-MAD and D3(BJ) (127 atoms): 561 s on 8 vCPUs (Intel Xeon).", "r²SCAN+rVV10 search for saddles and their ends in the DFT code, with the learned potential PET-MAD choosing the steps (127 atoms): 2,108 s on 16 vCPUs (AMD EPYC).", "rev-vdW-DF2 single point, with a search for lower electronic states, 4 runs (111 to 127 atoms): 35 to 44 s each on 16 vCPUs (AMD EPYC).", "optB88-vdW single point, with a search for lower electronic states, 4 runs (111 to 127 atoms): 36 to 47 s each on 16 vCPUs (AMD EPYC).", "HSE06-D3(BJ) single point, with a search for lower electronic states, 3 runs (111 to 127 atoms): 14 to 21 s each on one H200.", "ωB97M-V single point, with a search for lower electronic states, 3 runs (111 to 127 atoms): 26 to 29 s each on one H200.", "rev-vdW-DF2 single point of a molecule in the DFT code, with a search for lower electronic states (16 atoms): 27 s on 8 vCPUs (AMD EPYC).", "optB88-vdW single point of a molecule in the DFT code, with a search for lower electronic states (16 atoms): 27 s on 8 vCPUs (AMD EPYC).", "HSE06-D3(BJ) single point of a molecule in the DFT code, with a search for lower electronic states (16 atoms): 35 s on 8 vCPUs (AMD EPYC).", "ωB97M-V single point of a molecule in the DFT code, with a search for lower electronic states (16 atoms): 96 s on 8 vCPUs (AMD EPYC).", "rev-vdW-DF2 single points on 3 structures in the DFT code, with a search for lower electronic states (127 atoms): 104 s on 16 vCPUs (AMD EPYC).", "optB88-vdW single points on 3 structures in the DFT code, with a search for lower electronic states (127 atoms): 143 s on 16 vCPUs (AMD EPYC).", "HSE06-D3(BJ) single points on 3 structures in the DFT code, with a search for lower electronic states (127 atoms): 47 s on one H200.", "ωB97M-V single points on 3 structures in the DFT code, with a search for lower electronic states (127 atoms): 90 s on one H200.", "r²SCAN+rVV10 force constants by finite differences in the DFT code, 12 runs (111 to 127 atoms): 174 to 894 s each on 16 vCPUs (AMD EPYC, Intel Xeon).", "r²SCAN+rVV10 force constants by finite differences in the DFT code (16 atoms): 436 s on 8 vCPUs (AMD EPYC).", "HSE06-D3(BJ) single point, with a search for lower electronic states (127 atoms): 151 s on 16 vCPUs (AMD EPYC).", "ωB97M-V single point, with a search for lower electronic states (127 atoms): 450 s on 16 vCPUs (AMD EPYC)."]}